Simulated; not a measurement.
{"formula": "MgZn2CrN4", "space_group": "Pmn2_1", "property": "electric field gradients and quadrupole couplings", "method": {"name": "r²SCAN", "program": "dft", "known_error": "In our tests on 74 crystals, 83 quadrupole couplings of various elements lay typically 10% from the measured ones, and within 25% four times in five, though small ones can be far off."}, "notes": ["The gradients are for atoms at rest. Vzz is the tensor's principal value of largest size. A coupling is the size of eQVzz/h, for the isotope's tabulated quadrupole moment Q (Stone, IAEA, INDC(NDS)-0833, 2021). A site's number counts its element's sites in the structure's order.", "The remaining notes are on the crystal's structure and ground state.", "The gap in r²SCAN is typically 20 to 30% too narrow, by our tests."], "structure": {"cell": {"a": 6.428, "b": 5.511, "c": 5.2}, "sites": [["Mg", "2a", 0, 0.1554, 0], ["Zn", "4b", 0.2466, 0.3306, 0.4927], ["Cr", "2a", 0, 0.8231, 0.4938], ["N", "2a", 0, 0.1247, 0.5963], ["N", "2a", 0, 0.8127, 0.1623], ["N", "4b", 0.223, 0.6769, 0.6069]], "relaxed_in": "r²SCAN", "starting_structure": "a calculated one from the Alexandria database"}, "values": {"sites": {"Mg": {"Vzz_1e21_V_per_m2": -0.79, "asymmetry": 0.67, "isotope": "25Mg", "quadrupole_coupling_size_MHz": 3.82, "highest_NQR_line_MHz": 1.07}, "Zn": {"Vzz_1e21_V_per_m2": 1.33, "asymmetry": 0.61, "isotope": "67Zn", "quadrupole_coupling_size_MHz": 3.93, "highest_NQR_line_MHz": 1.11}, "Cr": {"Vzz_1e21_V_per_m2": -0.28, "asymmetry": 0.62, "isotope": "53Cr", "quadrupole_coupling_size_MHz": 1.01, "highest_NQR_line_MHz": 0.538}, "N1": {"Vzz_1e21_V_per_m2": -1.36, "asymmetry": 0.25, "Vzz_axis": "at 68° to its shortest bond (to Cr)", "isotope": "14N", "quadrupole_coupling_size_MHz": 0.67, "highest_NQR_line_MHz": 0.545}, "N2": {"Vzz_1e21_V_per_m2": -1.67, "asymmetry": 0.15, "Vzz_axis": "at 63° to its shortest bond (to Cr)", "isotope": "14N", "quadrupole_coupling_size_MHz": 0.825, "highest_NQR_line_MHz": 0.649}, "N3": {"Vzz_1e21_V_per_m2": -1.45, "asymmetry": 0.16, "Vzz_axis": "at 66° to its shortest bond (to Cr)", "isotope": "14N", "quadrupole_coupling_size_MHz": 0.714, "highest_NQR_line_MHz": 0.565}}}, "ground_state": {"method": "r²SCAN", "program": "dft", "energy_above_hull_meV_per_atom": 0, "magnetic_order": "none"}, "notes_on_the_results": {"notes": ["By Löwdin's projections, N1's p orbital along the axis of Vzz holds 1.55 electrons, and the two across it 1.48 each on average; N2's p orbital along the axis of Vzz holds 1.54 electrons, and the two across it 1.48 each on average; N3's p orbital along the axis of Vzz holds 1.55 electrons, and the two across it 1.48 each on average. These counts move charge from anions to cations, so they compare only between sites with like neighbours, and to about 0.03 electron. In our tests an imbalance of under 0.2 electron followed the gradient poorly."]}, "run_times": {"this_property": ["r²SCAN single point with electric field gradients (16 atoms, 200 k-points): 38 s on 4 vCPUs (Intel Xeon).", "r²SCAN single point (16 atoms, 200 k-points): 41 s on 4 vCPUs (AMD EPYC).", "Together these used 5.3 vCPU-minutes."]}}